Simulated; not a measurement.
{"formula": "Tb3Si2S8I", "space_group": "C2/c", "property": "effective masses", "method": {"name": "r²SCAN without spin–orbit coupling or phonons, as the bare bands' conductivity masses, averaged over each edge's carriers at 300 K", "program": "Our DFT code and BoltzTraP2 26.3.1", "known_error": "We have no test with 4f electrons in the core, and in our tests against HSE06 with spin–orbit coupling, r²SCAN's mean masses were 8% off for the electrons of 12 semiconductors and 13% off for the holes of nine, which were mostly too light."}, "notes": ["A carrier's mass is the harmonic mean over directions.", "The distance to the next band is the least at one k-point, among the states within 0.1 eV of the edge.", "Spin–orbit coupling on its heavy atoms can change the masses markedly.", "Real 4f levels, which are left out, can lie within the gap, and then take the place of a band edge.", "The remaining notes are on the crystal's structure and ground state.", "Tb is calculated as trivalent, with its 4f electrons held in the core, so their moment and levels are left out. Its PAW file is pslibrary's, regenerated with an added f projector that was set by agreement with VASP.", "The gap in r²SCAN is usually too narrow, but the 4f levels that are left out, above all Pr's and Tb's, can really lie inside a wide gap, and make the real one narrower still.", "With spin–orbit coupling a gap in r²SCAN is usually too narrow, so it needn't be nearer the real one than the gap without.", "The ground state's values with spin–orbit coupling are our DFT code's without it, plus the changes that VASP finds in r²SCAN, since our DFT code can't add it with our PAW files that hold 4f electrons in the core."], "caution": "The crystal's structure or ground state is in some doubt; see the notes after the results.", "values": {"electron_mass_mₑ": 1.4, "electron_masses_by_direction_mₑ": {"at 7° from [10−1]": 0.83, "along b": 2.0, "at 16° from [101]": 2.5}, "electron_density_of_states_mass_mₑ": 1.9, "effective_density_of_conduction_states_at_300_K_per_cm3": 6.8e+19, "conduction_bottom_at": "Γ", "distance_to_the_next_conduction_band_eV": 0.03, "hole_mass_mₑ": 1.9, "hole_masses_by_direction_mₑ": {"normal to the bc plane": 0.96, "along b": 3.1, "along c": 4.6}, "hole_density_of_states_mass_mₑ": 2.5, "effective_density_of_valence_states_at_300_K_per_cm3": 1e+20, "valence_top_at": "Γ", "distance_to_the_next_valence_band_eV": 0.02}, "structure": {"cell": {"a": 15.743, "b": 7.649, "c": 10.665, "beta": 99.41}, "sites": [["Tb", "4e", 0, 0.1143, 0.25], ["Tb", "8f", 0.2014, 0.3745, 0.6802], ["Si", "8f", 0.158, 0.0383, 0.0241], ["S", "8f", 0.0682, 0.1641, 0.5319], ["S", "8f", 0.1432, 0.2514, 0.1442], ["S", "8f", 0.147, 0.0982, 0.829], ["S", "8f", 0.2178, 0.4332, 0.4131], ["I", "4e", 0, 0.5199, 0.25]], "relaxed_in": "r²SCAN", "starting_structure": "a measured one from the Crystallography Open Database"}, "ground_state": {"method": "r²SCAN", "program": "our DFT code", "energy_above_hull_meV_per_atom": 13, "magnetic_order_without_4f_moments": "none"}, "notes_on_the_results": {"notes": ["The remaining notes are on the crystal's structure and ground state.", "The ground state's band edges weren't searched for again with spin–orbit coupling, so its gap with that may be too wide."]}, "run_times": {"this_property": ["Our DFT code, r²SCAN single point with band energies, 6 runs (28 atoms, 18 k-points): from 9 s (bands at 5 k-points) to 62 s (bands at 320 k-points) on 16 vCPUs (AMD EPYC), summing to 3.8 min.", "BoltzTraP2, band interpolation and Boltzmann transport (28 atoms, 10 bands, 487 irreducible k-points): 22 s on 4 vCPUs (AMD EPYC).", "Together these used 62 vCPU-minutes."]}}